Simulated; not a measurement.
{"formula": "ZrMn6Ge6", "space_group": "P6/mmm", "property": "magnetocrystalline anisotropy and orbital moments", "method": {"name": "r²SCAN with spin–orbit coupling, in the projected form, by second variation, summed by tetrahedra, without the spins' canting", "program": "dft", "known_error": "On 20 ferromagnetic metals in our tests, given their measured structures and orders, it had the measured easy direction for 16 and the anisotropy constant within a factor of two for 10, but another order can reverse its sign. r²SCAN has no unique form for spins that can tilt. On 60 random magnets with small cells, in the DFT code but with smearing, older PAW data and coarser k-meshes, the spin–orbit part in its multicollinear form, which we trust less, differed from the projected form's by a median of 21%, and had the other sign for 6."}, "notes": ["The anisotropy is for 0 K, and includes the dipolar energy. We haven't tested the orbital moments against measurements.", "An element's sites are numbered as they come in the structure.", "The remaining notes are on the crystal's structure and ground state.", "r²SCAN can give a metal moments that are too large, or that the real one lacks, and can choose the wrong order."], "structure": {"cell": {"a": 5.104, "c": 8.147}, "sites": [["Zr", "1a", 0, 0, 0], ["Mn", "6i", 0.5, 0, 0.2499], ["Ge", "2c", "1/3", "2/3", 0], ["Ge", "2d", "1/3", "2/3", 0.5], ["Ge", "2e", 0, 0, 0.3393]], "relaxed_in": "r²SCAN", "starting_structure": "a measured one from the Crystallography Open Database"}, "values": {"anisotropy_constant_MJ_per_m3": -0.21, "anisotropy_energy_meV_per_magnetic_atom": -0.041, "easy_plane_at_right_angles_to": "c", "direction_is_clear_of_the_k_point_error": true, "orbital_moments_μB": {"spins along c": {"Mn": 0.022}, "spins along a": {"Mn": 0.019}}}, "ground_state": {"method": "r²SCAN", "program": "dft", "energy_above_hull_meV_per_atom": 4, "magnetic_order": "antiferromagnetic"}, "notes_on_the_results": {"notes": ["In the calculated order, spins are parallel out to 2.55 Å, and opposed in half of the Mn–Mn pairs at 4.07 Å and in none at 4.42 Å. The real crystal's pattern can be another.", "Spin–orbit coupling is added to the collinear state by second variation. In r²SCAN the spin moments within atomic spheres are Mn ±2.44, Ge2 ±0.14, Ge3 ±0.15 μB.", "The spins lie in the plane at right angles to c. Along c they cost 0.041 meV per magnetic atom more, so K = −0.212 MJ/m³, to within about 0.008 from the k-points and how they are summed.", "In meV per magnetic atom, the energy along a less that along c is made of +0.067 from spin–orbit coupling in second variation with smearing, −0.003 from removing the smearing and −0.104 from the dipolar fields between the atoms (without a sample's shape). Half the change in each element's spin–orbit energy is Zr −0.003, Mn +0.123, Ge −0.055. That splits what two elements cause together equally between them, and would add up to the first part if second order were exact.", "Orbital moments are means over a site's atoms, projected on orthogonalised (Löwdin) atomic orbitals, in second variation, and positive where parallel to the atom's spin.", "The dipolar part is summed over the spin density of the run without spin–orbit coupling. It leaves out each atom's field on itself, taking an atom to be all the points that lie nearest to it. With touching spheres as the atoms, it would be −0.103 meV per magnetic atom, in place of −0.104.", "In its projected form, r²SCAN sees the spin density only along the direction that is being tested, so a tilt of the spins away from that direction has no exchange field. Symmetry lets the spins cant when they lie along some of these directions. The projected form leaves out the energy of that canting, which can exceed the whole anisotropy, and reverse its sign.", "The finest k-mesh has 1,536 points. The directions' energies are summed on it by tetrahedra, which have no smearing but converge more slowly with the k-mesh. The density, the spin and orbital moments and the elements' shares have a Gaussian smearing of 0.1 eV. The PAW data and the cutoff, of 528 eV, are the defaults of the DFT code."]}, "run_times": {"this_property": ["r²SCAN single point (26 atoms, 192 k-points, spin-polarised): 98 s on 8 vCPUs (Intel Xeon).", "NumPy and SciPy, dipolar sum over the spin density: 34 s on 8 vCPUs (Intel Xeon).", "r²SCAN single point with force-theorem magnetic anisotropy, continued from the converged state (26 atoms, 192 k-points, 1,536-point k-mesh for the non-self-consistent bands, spin-polarised): 16 min on 8 vCPUs (Intel Xeon).", "Together these used 2.5 vCPU-hours."]}}